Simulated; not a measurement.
{"formula": "HgF2", "space_group": "Fm-3m", "property": "relaxed structure and ground state", "method": {"name": "MS2", "program": "VASP 6.6.1", "in_general": "The crystal is relaxed with density functional theory in VASP, a plane-wave PAW code, using MS2, a meta-GGA functional, with spin. DFT starts from a learned potential's guess (PET-MAD or PET-OMat) where that lies near the starting structure, and from the starting structure too where the guess goes far. A few collinear magnetic orders are tried wherever a moment survives, and the relaxation keeps the starting symmetry unless such an order lowers it. All this is at 0 K, for perfectly ordered crystals, without zero-point energy, spin–orbit coupling, a Hubbard U or long-range dispersion forces. VASP gives the energies, forces and stresses, and our own optimiser moves the atoms and the cell, with the stress corrected for the finite cutoff. In our tests, runs on one structure settled in states up to 0.17 eV per atom apart, and volumes were up to 8% too small."}, "values": {"volume_Å3_per_atom": 14.25, "density_g_per_cm3": 9.27, "formation_energy_eV_per_atom": -1.349, "band_gap_eV": 1.07, "least_direct_gap_eV": 1.07, "magnetic_order": "none"}, "structure": {"cell": {"a": 5.55}, "sites": [["Hg", "4a", 0, 0, 0], ["F", "8c", 0.25, 0.25, 0.25]], "relaxed_in": "MS2", "starting_structure": "a measured one from the Crystallography Open Database", "before_relaxation": {"space_group": "Fm-3m", "cell": {"a": 5.54}, "sites": [["Hg", "4a", 0, 0, 0], ["F", "8c", 0.25, 0.25, 0.25]]}}, "measured": ["Measured at an unlisted temperature: a = 5.540 Å (Ebert and Woitinek, Zeitschrift für anorganische und allgemeine Chemie, 1933; COD 1010580). Cells that old were often given in kX units, and so may be 0.2% too short. The relaxed volume is 0.5% larger."], "notes_on_the_results": {"notes": ["Relaxed HgF₂: space group Fm-3m, 3 atoms in the primitive cell, 14.25 Å³ per atom, 9.27 g/cm³", "Neighbours: Hg has 8 F at 2.40 Å [HgF₈ cube]. F has 4 Hg at 2.40 Å. The shortest Hg–Hg distance is 3.92 Å.", "Formation energy: −1.349 eV per atom, from solid Hg (space group R-3m) and F₂ molecules.", "Magnetism: no moments survive from a start with parallel spins.", "Band gap (MS2): 1.07 eV, direct, at Γ."]}, "run_times": {"this_calculation": ["VASP, MS2 single point (3 atoms, 5×5×5 k-mesh, spin-polarised, light settings): 24 s on 4 vCPUs (AMD EPYC).", "The learned potential PET-OMat, finite-difference Hessian to precondition DFT's relaxation, 2 runs (3 atoms): 10 to 15 s each on 4 vCPUs.", "VASP, MS2 relaxation, 2 runs (3 atoms, 3 steps): 38 s (5×5×5 k-mesh) and 51 s (432 k-points) on 4 vCPUs (Intel Xeon).", "VASP, MS2 single point with band energies (3 atoms, 6×6×6 k-mesh, bands at 70 k-points): 44 s on 4 vCPUs (AMD EPYC).", "Together these used 12 vCPU-minutes."]}}